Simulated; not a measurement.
{"series": "Binding of SO₄²⁻, to give Cd(II) with n × sulfate, at a net charge of +2 − 2n", "what_changes": "the number of ligands, n", "about": "These values are gathered from the members' own records, and the series may have further members that aren't given here. A pair of members is compared in the methods that have both. The methods disagree on it if two put it in opposite orders, each by more than any stated margin, and it's otherwise too close to tell if one is within that margin. Signs are counted likewise. A percentage is null where the mean size is within the margin. Agreement between methods doesn't show that they're right.", "quantities": [{"quantity": "log₁₀ K of binding, with 12 outer waters", "methods_and_checks": ["Single points in def2-TZVPD and SMD water, with any CCSD(T) in a local approximation (DLPNO) and near its basis limit, on B3LYP-D4's structures and vibrations of the lowest forms that a learned potential proposed, at 25 °C. Any CCSD(T) has ωB97M-V's outer waters. All methods share their arrangements, which scatter by about 6 kJ/mol a solute, so small differences between members may be chance. Against 553 binding constants that were measured, or follow from measured constants, ωB97M-V's values with 12 outer waters were 2.5 powers of ten off on average (50% of their mean size), with a mean error of +1.8. The other methods' average misses were: PBE0-D3(BJ) 3.3, r²SCAN-D4 2.9, CCSD(T) 2.5 (on 131). Between like-charged cases that differ only in the ion or the ligand, the 2741 changes were off by 67% of their measured mean size, and 92% of the 1754 of a power of ten or more had the right sign. Within one oxidation state, the 2708 changes were off by 67% of their measured mean size, and 92% of the 1736 of a power of ten or more had the right sign. The check of ωB97M-V, whose marks were 2 powers of ten, 50% and 85%, was missed."], "members": [{"member": "n = 1", "note": "[Cd(H₂O)₇]²⁺ + SO₄²⁻ ⇌ [Cd(SO₄)(H₂O)₅] + 2 H₂O.", "ωB97M-V": 3.7, "PBE0-D3(BJ)": 7.0, "r²SCAN-D4": 4.7, "CCSD(T)": 5.6}, {"member": "n = 2", "note": "[Cd(SO₄)(H₂O)₅] + SO₄²⁻ ⇌ [Cd(SO₄)₂(H₂O)₄]²⁻ + H₂O.", "ωB97M-V": -1.6, "PBE0-D3(BJ)": -0.3, "r²SCAN-D4": -1.4}], "agreement": {"margin": 0.5, "all methods": {"on_each_member's_sign": {"agree": 1, "disagree": 0, "too_close_to_tell": 1}, "on_each_pair's_order": {"agree": 1, "disagree": 0}}, "PBE0-D3(BJ) against ωB97M-V": {"on_each_member's_sign": {"agree": 1, "disagree": 0, "too_close_to_tell": 1}, "on_each_pair's_order": {"agree": 1, "disagree": 0}, "mean_difference": 2.3, "mean_absolute_difference_as_percent_of_the_mean_size": 86.8, "mean_absolute_difference_in_changes_between_members_as_percent_of_their_mean_size": 37.7}, "r²SCAN-D4 against ωB97M-V": {"on_each_member's_sign": {"agree": 2, "disagree": 0}, "on_each_pair's_order": {"agree": 1, "disagree": 0}, "mean_difference": 0.6, "mean_absolute_difference_as_percent_of_the_mean_size": 22.6, "mean_absolute_difference_in_changes_between_members_as_percent_of_their_mean_size": 15.1}}}, {"quantity": "log₁₀ K of binding, with no outer waters", "methods_and_checks": ["Single points in def2-TZVPD and SMD water, with any CCSD(T) in a local approximation (DLPNO) and near its basis limit, on B3LYP-D4's structures and vibrations of the lowest forms that a learned potential proposed, at 25 °C. Each species' form was chosen by ωB97M-V, allowing for outer waters, and so needn't be its lowest without them, or in another method. Against 553 binding constants that were measured, or follow from measured constants, ωB97M-V's values with no outer waters were 9.3 powers of ten off on average (185% of their mean size), with a mean error of +9.3. The other methods' average misses were: PBE0-D3(BJ) 10.0, r²SCAN-D4 10.1, LC-ωPBE-D3(BJ) 10.4, CCSD(T) 9.1 (on 188). Between like-charged cases that differ only in the ion or the ligand, the 2741 changes were off by 121% of their measured mean size, and 93% of the 1754 of a power of ten or more had the right sign. Within one oxidation state, the 2708 changes were off by 120% of their measured mean size, and 93% of the 1736 of a power of ten or more had the right sign. The check of ωB97M-V, whose marks were 2 powers of ten, 50% and 85%, was missed."], "members": [{"member": "n = 1", "note": "[Cd(H₂O)₇]²⁺ + SO₄²⁻ ⇌ [Cd(SO₄)(H₂O)₅] + 2 H₂O.", "ωB97M-V": 10.2, "PBE0-D3(BJ)": 12.1, "r²SCAN-D4": 11.2, "LC-ωPBE-D3(BJ)": 11.5, "CCSD(T)": 12.1}, {"member": "n = 2", "note": "[Cd(SO₄)(H₂O)₅] + SO₄²⁻ ⇌ [Cd(SO₄)₂(H₂O)₄]²⁻ + H₂O.", "ωB97M-V": 6.5, "PBE0-D3(BJ)": 7.3, "r²SCAN-D4": 7.9, "LC-ωPBE-D3(BJ)": 6.5}], "agreement": {"margin": 0.5, "all methods": {"on_each_member's_sign": {"agree": 2, "disagree": 0}, "on_each_pair's_order": {"agree": 1, "disagree": 0}}, "PBE0-D3(BJ) against ωB97M-V": {"on_each_member's_sign": {"agree": 2, "disagree": 0}, "on_each_pair's_order": {"agree": 1, "disagree": 0}, "mean_difference": 1.35, "mean_absolute_difference_as_percent_of_the_mean_size": 16.2, "mean_absolute_difference_in_changes_between_members_as_percent_of_their_mean_size": 29.7}, "r²SCAN-D4 against ωB97M-V": {"on_each_member's_sign": {"agree": 2, "disagree": 0}, "on_each_pair's_order": {"agree": 1, "disagree": 0}, "mean_difference": 1.2, "mean_absolute_difference_as_percent_of_the_mean_size": 14.4, "mean_absolute_difference_in_changes_between_members_as_percent_of_their_mean_size": 10.8}, "LC-ωPBE-D3(BJ) against ωB97M-V": {"on_each_member's_sign": {"agree": 2, "disagree": 0}, "on_each_pair's_order": {"agree": 1, "disagree": 0}, "mean_difference": 0.65, "mean_absolute_difference_as_percent_of_the_mean_size": 7.8, "mean_absolute_difference_in_changes_between_members_as_percent_of_their_mean_size": 35.1}}}, {"quantity": "the product's shortest bond from the centre to that ligand, in Å", "methods_and_checks": ["B3LYP-D4 in C-PCM water, with no outer waters. Each species' form was chosen by ωB97M-V, allowing for outer waters, and so needn't be its lowest without them, or in another method."], "members": [{"member": "n = 1", "note": "In [Cd(SO₄)(H₂O)₅].", "B3LYP-D4": 2.282}, {"member": "n = 2", "note": "In [Cd(SO₄)₂(H₂O)₄]²⁻.", "B3LYP-D4": 2.291}]}]}